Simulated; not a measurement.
{"formula": "Zr6CoZn5", "space_group": "Immm", "property": "altermagnetism and spin splitting", "method": {"name": "r²SCAN", "program": "dft", "known_error": "Its classing of a given order agreed with a second analysis for all 137 antiferromagnets in our tests, so it is as sure as the calculated order and structure."}, "notes": ["The remaining notes are on the crystal's structure and ground state.", "r²SCAN puts the magnetic metals Cr, Fe and Co too low in energy beside many of their compounds, so one that has been made can seem unstable, most of all where that element is among its competing phases.", "r²SCAN can give a metal moments that are too large, or that the real one lacks, and can choose the wrong order."], "values": {"is_altermagnet": false, "largest_spin_moment_within_a_sphere_μB": 1.79}, "structure": {"cell": {"a": 4.677, "b": 6.625, "c": 14.022}, "sites": [["Zr", "4g", 0, 0.2441, 0], ["Zr", "8l", 0, 0.2533, 0.3359], ["Co", "2b", 0, 0.5, 0.5], ["Zn", "2c", 0.5, 0.5, 0], ["Zn", "4i", 0, 0, 0.1684], ["Zn", "4j", 0.5, 0, 0.3333]], "relaxed_in": "r²SCAN", "starting_structure": "a calculated one from the Alexandria database"}, "ground_state": {"method": "r²SCAN", "program": "dft", "energy_above_hull_meV_per_atom": 14, "magnetic_order": "antiferromagnetic"}, "notes_on_the_results": {"notes": ["In the calculated order, spins are opposed in all of the Co–Co pairs at 4.68 Å and in all at 6.62 Å. The real crystal's pattern can be another.", "It isn't an altermagnet, since a translation takes one spin's atoms to the other's, which makes the two spins' bands the same at every k-point. None of the orders that were searched is one."]}}